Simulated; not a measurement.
{"formula": "CsPSeS2", "space_group": "Immm", "property": "orbital make-up of the electronic states", "method": {"name": "r²SCAN+rVV10, with Löwdin's projections of the states", "program": "our DFT code", "known_error": "In our tests on 61 crystals, our DFT code and VASP agreed within 0.05 eV on a centre and 1 point on a share nine times in ten, but another choice of orbitals often changes a share by 10 to 60% of itself, and typically moves a centre by 0.1 eV, or by 0.3 for an early metal's d and 0.7 for a metal's p."}, "notes": ["Our DFT code projects the states on free atoms' orbitals, made orthogonal by Löwdin's method, and our own script averages over energy, so counts and shares are approximate.", "A shell's centre is the mean energy of the middle 80% of its filled states, over all its element's atoms, and its marks are the means around their 10% and 90% points. Its count includes its share of the bonds, so a formally empty shell has one too.", "Energies are from the valence-band top, and states are counted down to −17 eV. A shell may have gaps between its marks, so its centre is a mean and needn't be a level. Weight in a distant band can pull a mark far out, and the centre too.", "The shares of the highest filled and the lowest empty state are means over any states that are degenerate with them. Those within 0.3 eV can differ, since a flatter band nearby can outweigh that state.", "The rest of the states lies in shells that aren't named, such as most elements' outer s, or in no orbital, as between the atoms. Most metals' empty p shells aren't projected on, so their neighbours' counts and shares take in part of that weight.", "The empty d shell of Cs isn't projected on, so the other atoms' shares take in part of that weight.", "These states are calculated without spin–orbit coupling, which would split Cs 5p and Se 4p.", "The remaining notes are on the crystal's structure and ground state.", "The gap in r²SCAN+rVV10 is typically 20 to 30% too narrow, by our tests."], "structure": {"cell": {"a": 7.272, "b": 8.601, "c": 9.633}, "sites": [["Cs", "4g", 0, 0.2681, 0], ["P", "4i", 0, 0, 0.3364], ["Se", "4h", 0, 0.1964, 0.5], ["S", "8m", 0.2339, 0, 0.2314]], "relaxed_in": "r²SCAN+rVV10", "starting_structure": "a calculated one, made by putting other elements into a structure from the Materials Project or the Crystallography Open Database and relaxing it with the learned potential PET-OMat"}, "values": {"filled_shells": {"Cs 5p": {"electrons_per_atom": 6.0, "centre_eV": -7.28, "lower_mark_eV": -7.7, "upper_mark_eV": -6.9}, "P 3p": {"electrons_per_atom": 2.9, "centre_eV": null, "lower_mark_eV": null, "upper_mark_eV": -3.4}, "Se 4p": {"electrons_per_atom": 4.3, "centre_eV": -2.4, "lower_mark_eV": -6.5, "upper_mark_eV": -0.3}, "S 3p": {"electrons_per_atom": 4.7, "centre_eV": -1.76, "lower_mark_eV": -5.4, "upper_mark_eV": -0.4}}, "shares_within_0.3_eV_of_the_valence_band_top_percent": {"S 3p": 63, "Se 4p": 35, "the rest": 2}, "shares_within_0.3_eV_of_the_conduction_band_bottom_percent": {"Se 4p": 43, "P 3p": 17, "S 3p": 14, "the rest": 26}, "shares_of_the_highest_filled_state_percent": {"S 3p": 73, "Se 4p": 27, "the rest": 1}, "shares_of_the_lowest_empty_state_percent": {"Se 4p": 40, "P 3p": 20, "S 3p": 14, "the rest": 26}}, "ground_state": {"method": "r²SCAN+rVV10", "program": "our DFT code", "energy_above_hull_meV_per_atom": 5, "magnetic_order": "none"}, "notes_on_the_results": {"notes": ["Part of P 3p lies far down, among the s bands, which pull its lower mark down to −12.8 eV, and can pull its centre too, which comes out at −6.74 eV, so neither is given as a value.", "The highest energy at which Cs 5p holds most of the states is −6.85 eV, and the next band begins 1.45 eV above that."]}, "run_times": {"this_property": ["Our DFT code, r²SCAN+rVV10 single point with density of states (10 atoms, 5×5×5 k-mesh, 10×10×10 k-mesh for the density of states): 25 s on 16 vCPUs (Intel Xeon)."]}}